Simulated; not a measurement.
{"material": "amorphous SiO₂/largely crystalline HfO₂ with an oxide layer of 50% Tc and 50% Y, at 3.6×10¹⁴ cations/cm²", "family": "thinner and thicker dipole layers between amorphous silica and largely crystalline hafnia", "design": {"dopant": "Tc", "codopant": "Y", "share": 50, "cations": 4}, "added_cations_1e14_per_cm2": {"Tc": 1.81, "Y": 1.81}, "method": "Learned potentials made this structure. NEP89 quenched the two films, and PET-MAD relaxed them, and then, with every mass set to 25 u, melted the middle of the stack at 5000 K, held it at 3200 K for 4.5 ps, cooled it to 1400 K in 9 ps and then to 100 K, and relaxed it. r²SCAN at 500 eV (PAW, Γ point, dipole correction) then relaxed it for up to 12 steps, towards 0.12 eV/Å. Atoms tagged 0 stayed where the potentials put them, and those tagged 2 moved as one body. The undoped stacks' and crystalline oxides' values were calculated beforehand in the DFT code, with the same PAW files. A threshold shift is the vacuum step of a blank, which is the same stack with a layer of HfO₂, less this stack's. In trials with Tc alone, at eight cations a cell, no chain of bonds joined the silica to the hafnia in 8 of 11 cells. The shift of such a cell is that of two separate faces with the oxide between them, and not of a bonded gate stack. The blank's layer has as many cations as this one. What HSE06 adds to the blank is taken from a blank with eight. No cell was tested for whether bonds still join the silica to the hafnia.", "check_against_measurements": "At this dose the method failed its check. With La, Al and Y, mean shifts from the blank were 0.165 V off, where predicting no shift gives 0.166, though the three came out in the measured order. From the stack with no layer, which wasn't the check's zero, they were 0.05 V off. The measured values were interpolated or scaled from other doses, and the other elements and quantities are unchecked at this one. No measured shift was compared for Tc. Measured with Y alone, in other stacks: −0.14 V for 0.1 nm of its oxide, and −0.22 V for 0.7 nm (Zheng et al., IEEE Transactions on Electron Devices, 2022).", "limits": "There is no silicon channel, gate metal or fixed charge, and the layer was put at the interface by hand. The potentials have no explicit long-range electrostatics. PET-MAD's energies favour large dipoles more than r²SCAN's do, so it probably exaggerates differences between layers. The slab's free faces can set its gap. The melt's height is fixed by an assumed volume for each oxide, which the added thickness mostly repeats.", "note": "This is one small glass. Its step scatters from glass to glass by 0.6 to 1.2 V, depending on the layer, so only the mean of many is a prediction. A state's shares are as the DFT code divides it among the atoms, and another division would give other shares.", "zero_of_the_shifts": "The blank only adds HfO₂ to HfO₂, which should shift nothing, yet its vacuum step lies 0.21 ± 0.05 V from that of the stack with no layer, for an unknown cause. So the zero of these shifts is unsure by about that much, and those from the blank were mostly more negative than the measured ones.", "threshold_shift_of_all_cells_V": {"mean": -0.266, "standard_error": 0.083, "cells": 114, "mean_from_the_stack_with_no_layer": -0.044}, "r2SCAN": {"vacuum_step_hafnia_less_silica_eV": -2.45, "slab_gap_eV": 0.616, "highest_filled_state_shares": {"Si": 0.03, "O": 0.95, "Hf": 0.02, "Tc": 0.0, "Y": 0.0}, "lowest_empty_state_shares": {"Si": 0.0, "O": 0.46, "Hf": 0.03, "Tc": 0.51, "Y": 0.0}, "threshold_shift_V": 0.891, "largest_force_left_eV_per_angstrom": 0.428, "dopants": {"Tc": {"effective_coordination_number": 4.61, "oxygen_bond_angstrom": 1.802, "share_of_its_oxygens_on_Si": 0.0, "share_of_its_oxygens_on_Hf": 0.82}, "Y": {"effective_coordination_number": 4.81, "oxygen_bond_angstrom": 2.246, "share_of_its_oxygens_on_Si": 0.67, "share_of_its_oxygens_on_Hf": 0.67}}, "Si_O_Si_bridges": 41, "oxygens_on_one_Si": 14, "O_O_bonds": 0}, "structure_from_the_learned_potentials": {"cell_angstrom": [10.5, 10.5, 29.0], "elements": "Si O Si O Si O Si Si O O O Si O Si O O O Si O O O O Si O Si O O O O Si O O O O O O Si Si Si Si Si O O O O O Si O O O O O O O O O Si O O O Si Si O O O Si O Si O O Si Si O O Hf Hf O O Hf O Hf O O O O Hf Hf O Hf O Hf O O Hf O O O O O Hf O Hf O O O O Hf O O O O Hf O O Hf O O Hf Hf O O Hf O Hf Hf O Hf O O O Hf O O O Hf O O O O O O Hf Hf O O Tc O O Tc O O O O Y O O O Y", "tags": "01010000111111011111110110011001001011101000011110000010000101001101001012122112212112211222111221112121111122121111221112221212122122122212122211111111111111", "positions_angstrom": [[3.743, 9.258, 7.449], [3.659, 5.235, 15.824], [0.996, 9.025, 6.607], [4.846, 2.772, 11.204], [5.669, 6.847, 7.615], [3.729, 0.395, 7.662], [1.188, 6.043, 6.288], [9.689, 3.949, 6.056], [8.813, 9.957, 13.634], [2.204, 8.449, 12.409], [9.515, 4.617, 12.203], [8.687, 1.372, 9.573], [1.269, 7.456, 10.187], [2.066, 4.491, 10.819], [6.398, 7.084, 9.04], [8.436, 6.427, 13.912], [4.204, 2.541, 13.604], [9.005, 6.153, 12.436], [0.651, 4.551, 9.943], [8.598, 0.29, 10.837], [7.202, 3.534, 12.581], [2.258, 3.084, 11.651], [3.985, 4.706, 6.409], [6.807, 0.756, 12.971], [3.593, 2.237, 12.139], [5.349, 4.508, 5.483], [6.988, 3.467, 7.317], [8.726, 2.843, 10.324], [9.069, 6.613, 17.923], [10.188, 5.199, 8.722], [9.614, 4.097, 7.684], [0.955, 0.138, 13.079], [8.946, 6.193, 9.006], [3.477, 3.138, 6.648], [2.04, 5.722, 11.907], [4.702, 2.614, 8.729], [3.579, 9.773, 16.446], [8.714, 2.736, 16.197], [4.891, 3.746, 9.903], [4.295, 1.884, 7.345], [8.67, 3.261, 11.941], [2.595, 9.152, 6.299], [4.532, 5.652, 7.659], [8.241, 4.316, 5.351], [0.747, 9.041, 8.218], [3.482, 4.616, 9.962], [1.355, 7.188, 11.783], [7.82, 6.404, 11.309], [10.319, 7.116, 12.315], [8.18, 1.117, 6.313], [0.695, 7.567, 5.94], [9.844, 1.242, 8.322], [0.072, 10.287, 6.119], [0.232, 5.026, 5.47], [1.595, 10.053, 10.473], [2.716, 5.594, 5.884], [6.854, 4.629, 6.165], [5.634, 1.477, 6.532], [7.288, 1.22, 8.723], [4.944, 9.214, 15.702], [9.772, 1.103, 6.671], [8.412, 0.545, 12.486], [5.046, 8.304, 7.112], [3.22, 8.6, 8.842], [6.302, 4.673, 9.849], [7.376, 6.004, 9.8], [6.85, 6.189, 6.675], [1.722, 8.81, 9.46], [0.929, 5.877, 7.899], [10.278, 2.436, 5.872], [2.03, 10.098, 12.056], [7.044, 1.832, 7.227], [6.857, 8.044, 19.172], [3.087, 3.068, 21.636], [6.183, 2.498, 13.932], [1.838, 6.56, 23.223], [5.942, 4.815, 23.647], [1.433, 7.087, 18.798], [3.101, 10.169, 19.352], [0.692, 4.811, 23.649], [1.839, 3.063, 23.223], [4.362, 1.358, 19.858], [8.337, 3.062, 21.637], [4.636, 3.45, 17.83], [2.225, 9.902, 15.655], [9.75, 8.311, 22.119], [7.089, 3.063, 23.223], [6.43, 6.124, 16.561], [3.142, 3.04, 19.518], [0.694, 8.311, 23.643], [4.501, 8.315, 22.118], [5.616, 10.064, 21.833], [7.403, 8.223, 16.096], [5.719, 1.449, 17.742], [4.194, 4.771, 20.084], [0.694, 1.313, 23.646], [8.336, 6.566, 21.636], [9.48, 1.231, 19.964], [7.091, 4.722, 19.447], [5.773, 8.06, 17.37], [3.135, 4.816, 23.595], [8.042, 6.445, 19.592], [0.364, 6.559, 21.833], [3.317, 0.622, 12.04], [4.004, 8.36, 20.088], [10.147, 8.023, 16.063], [7.933, 9.981, 19.426], [9.376, 8.319, 19.95], [0.366, 3.063, 21.832], [3.085, 10.062, 21.635], [6.938, 1.339, 19.591], [9.751, 4.811, 22.12], [1.615, 3.12, 18.063], [5.934, 3.947, 15.548], [0.258, 1.182, 18.393], [9.298, 10.068, 17.982], [8.386, 1.316, 23.594], [1.837, 10.061, 23.22], [10.455, 8.245, 18.067], [1.288, 9.842, 18.431], [6.452, 10.075, 17.826], [9.751, 1.314, 22.119], [5.943, 1.313, 23.648], [7.087, 6.564, 23.222], [8.059, 3.006, 19.507], [3.136, 8.313, 23.593], [3.214, 6.567, 19.522], [3.135, 1.315, 23.588], [7.958, 1.97, 14.995], [8.383, 4.814, 23.591], [4.501, 4.814, 22.119], [9.728, 5.028, 19.965], [8.386, 8.314, 23.595], [8.335, 10.065, 21.637], [8.579, 6.514, 15.871], [5.615, 3.064, 21.834], [3.086, 6.564, 21.636], [5.944, 8.316, 23.646], [0.688, 5.325, 17.032], [0.362, 10.062, 21.833], [3.684, 8.704, 17.722], [4.503, 1.313, 22.117], [7.089, 10.063, 23.224], [5.615, 6.565, 21.832], [5.692, 1.341, 15.764], [0.516, 4.605, 18.512], [8.861, 4.354, 16.002], [4.633, 6.286, 18.049], [5.015, 4.877, 16.701], [7.6, 2.506, 17.483], [1.829, 4.768, 19.776], [9.81, 3.207, 18.426], [9.263, 1.936, 12.668], [0.204, 10.152, 14.935], [3.773, 0.593, 17.496], [10.048, 1.678, 16.424], [1.856, 1.364, 19.713], [6.977, 10.155, 15.081]]}, "structure_after_r2SCAN": {"cell_angstrom": [10.5, 10.5, 29.0], "elements": "Si O Si O Si O Si Si O O O Si O Si O O O Si O O O O Si O Si O O O O Si O O O O O O Si Si Si Si Si O O O O O Si O O O O O O O O O Si O O O Si Si O O O Si O Si O O Si Si O O Hf Hf O O Hf O Hf O O O O Hf Hf O Hf O Hf O O Hf O O O O O Hf O Hf O O O O Hf O O O O Hf O O Hf O O Hf Hf O O Hf O Hf Hf O Hf O O O Hf O O O Hf O O O O O O Hf Hf O O Tc O O Tc O O O O Y O O O Y", "tags": "01010000111111011111110110011001001011101000011110000010000101001101001012122112212112211222111221112121111122121111221112221212122122122212122211111111111111", "positions_angstrom": [[3.743, 9.258, 7.449], [3.612, 5.144, 15.624], [0.996, 9.025, 6.607], [4.846, 2.774, 11.216], [5.669, 6.847, 7.615], [3.729, 0.395, 7.662], [1.188, 6.043, 6.288], [9.689, 3.949, 6.056], [8.727, 9.929, 13.513], [2.201, 8.46, 12.396], [9.541, 4.611, 12.155], [8.696, 1.374, 9.529], [1.269, 7.458, 10.181], [2.071, 4.503, 10.8], [6.398, 7.084, 9.04], [8.38, 6.426, 13.799], [4.153, 2.554, 13.585], [9.016, 6.146, 12.357], [0.655, 4.561, 9.943], [8.619, 0.268, 10.76], [7.216, 3.573, 12.48], [2.237, 3.085, 11.623], [3.985, 4.706, 6.409], [6.761, 0.761, 12.807], [3.558, 2.244, 12.116], [5.349, 4.508, 5.483], [6.988, 3.467, 7.317], [8.741, 2.849, 10.27], [8.835, 6.777, 17.766], [10.188, 5.199, 8.722], [9.614, 4.097, 7.684], [0.911, 0.142, 12.988], [8.946, 6.193, 9.006], [3.477, 3.138, 6.648], [2.064, 5.729, 11.899], [4.702, 2.614, 8.729], [3.486, 9.778, 16.302], [8.668, 2.721, 16.007], [4.9, 3.746, 9.892], [4.295, 1.884, 7.345], [8.687, 3.267, 11.869], [2.595, 9.152, 6.299], [4.532, 5.652, 7.659], [8.241, 4.316, 5.351], [0.747, 9.041, 8.218], [3.493, 4.615, 9.968], [1.366, 7.185, 11.766], [7.82, 6.399, 11.267], [10.33, 7.111, 12.298], [8.18, 1.117, 6.313], [0.695, 7.567, 5.94], [9.844, 1.242, 8.322], [0.072, 10.287, 6.119], [0.232, 5.026, 5.47], [1.606, 10.059, 10.437], [2.716, 5.594, 5.884], [6.854, 4.629, 6.165], [5.634, 1.477, 6.532], [7.288, 1.22, 8.723], [4.826, 9.213, 15.54], [9.772, 1.103, 6.671], [8.38, 0.539, 12.373], [5.046, 8.304, 7.112], [3.22, 8.6, 8.842], [6.31, 4.661, 9.829], [7.376, 5.994, 9.763], [6.85, 6.189, 6.675], [1.726, 8.801, 9.442], [0.929, 5.877, 7.899], [10.278, 2.436, 5.872], [2.026, 10.098, 12.008], [7.044, 1.832, 7.227], [6.701, 8.054, 19.026], [3.016, 3.084, 21.455], [6.152, 2.5, 13.738], [1.767, 6.576, 23.041], [5.87, 4.831, 23.465], [1.261, 6.778, 18.561], [3.036, 10.173, 19.169], [0.62, 4.827, 23.468], [1.767, 3.078, 23.041], [4.268, 1.382, 19.714], [8.265, 3.078, 21.455], [4.644, 3.431, 17.671], [2.081, 9.943, 15.613], [9.679, 8.326, 21.937], [7.017, 3.079, 23.042], [6.391, 6.107, 16.435], [3.14, 3.119, 19.339], [0.623, 8.327, 23.462], [4.429, 8.33, 21.937], [5.544, 10.08, 21.652], [7.288, 8.212, 15.888], [5.682, 1.444, 17.587], [4.194, 4.832, 19.878], [0.622, 1.329, 23.464], [8.264, 6.582, 21.455], [9.393, 1.149, 19.774], [7.08, 4.69, 19.238], [5.697, 8.053, 17.17], [3.063, 4.832, 23.413], [7.889, 6.474, 19.442], [0.293, 6.575, 21.652], [3.308, 0.623, 12.036], [3.877, 8.347, 19.909], [10.094, 8.017, 15.906], [7.844, 9.976, 19.26], [9.276, 8.328, 19.788], [0.295, 3.079, 21.651], [3.014, 10.078, 21.454], [6.9, 1.374, 19.414], [9.68, 4.827, 21.938], [1.92, 3.736, 17.72], [5.903, 3.934, 15.382], [0.102, 1.054, 18.182], [9.197, 10.002, 17.759], [8.314, 1.332, 23.413], [1.766, 10.077, 23.038], [10.346, 8.195, 17.883], [1.182, 9.72, 18.466], [6.397, 10.07, 17.651], [9.68, 1.329, 21.937], [5.872, 1.329, 23.467], [7.016, 6.58, 23.04], [8.115, 3.01, 19.298], [3.064, 8.329, 23.412], [3.136, 6.537, 19.353], [3.064, 1.33, 23.406], [7.912, 1.928, 14.835], [8.311, 4.83, 23.41], [4.429, 4.83, 21.938], [9.662, 5.105, 19.722], [8.315, 8.329, 23.413], [8.264, 10.08, 21.456], [8.506, 6.477, 15.726], [5.543, 3.079, 21.653], [3.014, 6.579, 21.455], [5.872, 8.332, 23.464], [0.185, 5.353, 16.896], [0.291, 10.078, 21.651], [3.566, 8.707, 17.572], [4.432, 1.329, 21.936], [7.018, 10.079, 23.042], [5.543, 6.581, 21.65], [5.659, 1.355, 15.618], [0.582, 4.742, 18.409], [8.747, 4.332, 15.804], [4.487, 6.278, 17.799], [4.977, 4.852, 16.519], [7.646, 2.487, 17.336], [1.751, 4.805, 19.878], [10.048, 3.15, 18.433], [9.234, 1.921, 12.596], [0.091, 10.112, 14.781], [3.754, 0.581, 17.345], [10.021, 1.716, 16.284], [1.79, 1.531, 19.2], [6.863, 10.127, 14.886]]}, "run_times": ["melt and quench of 2 cells with the learned potential PET-MAD, 64 runs (158 atoms): 2,080 to 5,128 s each on 4 vCPUs (AMD EPYC, Intel Xeon).", "r²SCAN relaxation, 128 runs (158 atoms): 125 to 677 s each on 16 vCPUs (AMD EPYC, Intel Xeon).", "HSE06 single point, 3 runs (158 atoms): 720 to 1,061 s each on 16 vCPUs (AMD EPYC)."]}